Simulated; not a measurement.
{"material": "Al0.67Sc0.33N with B on 16.7% of the cation sites, as a (0001) film at 0% biaxial strain", "series": ["Wurtzites with 8 B on cation sites, in a cell of 48 formula units, as a film at 0% strain: the host changes", "Al0.67Sc0.33N with n B on cation sites, in a cell of 48 formula units, as a film at 0% strain: the number n changes", "Al0.67Sc0.33N with 8 X on cation sites, in a cell of 48 formula units, as a film at 0% strain: the element X changes", "Al0.67Sc0.33N with 8 B on cation sites, in a cell of 48 formula units, as a film: the strain changes"], "method": "Plane-wave PAW DFT in our DFT code, with static nuclei, in a neutral periodic cell of 48 formula units, Al24Sc16B8N48. Structures were searched with the learned potential PET-MAD, which also proposed the steps, and relaxed on r²SCAN+rVV10's forces at the k-point (¼, ¼, ¼). Values in r²SCAN, PBEsol and LDA are each relaxed again in that functional, on its own lattice, and HSE06's are single points on the r²SCAN+rVV10 structures. Energies, gaps and charges are taken on four k-points that include Γ, after a search for lower electronic states, which also tries spin in the main method, and in the others if the gap is narrow. A gap is between the last filled and the first empty level there, a defect's included. The smooth cutoff is centred at 570 eV, or 510 eV in HSE06. The film is a bulk cell with no surfaces, whose plane is held at this strain from the same composition's stress-free wurtzite phase (positive is tensile). Its height is free. The cations are in one fixed quasi-random arrangement. Coordinations are Hoppe's effective ones, with their weighted bond lengths. The layered structure is the wurtzite's own cell, relaxed with each column's mean buckling held at zero, so it needn't be a minimum. Two cells' levels are lined up by the mean electrostatic potential at their N atoms. There is no vibrational, surface or interface energy.", "known_errors": ["The checks against measurements give mean differences, for r²SCAN+rVV10 unless another method is named. Our marks were set beforehand. A value's is in brackets, and changes between compositions or stresses have to be within 50% of their size, with 80% going the right way.", "The lattice constant a, against AlScN and GaScN films: 0.8% off on 13 values (mark 1%); the changes are 31% off; 9 of 9 go the right way. This met our marks.", "The ratio c/a, against AlScN, AlBN, GaScN and ZnMgO films: 0.9% off on 20 values (mark 1.5%); the changes are 33% off; 12 of 12 go the right way. This met our marks.", "The HSE06 gap, against AlScN, AlBN, AlYN and ZnMgO films: 12% off on 13 values (mark 10%); the changes are 39% off; 7 of 8 go the right way. This missed our marks.", "The dopant's share past which rock salt is lower than wurtzite, against where it first appears in films: 33% off on 4 values (mark 25%). This missed our marks. It's 49% against 35 to 40% in AlScN, 37% against 58% in ZnMgO, and 19% against 30% in AlCrN.", "Other dopants weren't checked, nor the effects of vacancies or strain.", "VASP's r²SCAN+rVV10 differs by 1% on 7 energies (of 339 meV per formula unit on average).", "In undoped crystals, on 33 energies (of 350 meV per formula unit on average), the differences from the RPA are 3% for r²SCAN+rVV10, 5% for r²SCAN, 9% for PBEsol, 6% for LDA and 4% for HSE06.", "A doped cell's stress-free phases are searched twice, the second time harder. So a lower form may remain.", "Another quasi-random arrangement of the dopants changed 36 energies between phases by 5% on average, and 27 meV per formula unit at most."], "energy_over_the_wurtzite_phase_meV_per_formula_unit": {"layered hexagonal (held flat)": {"r²SCAN+rVV10": 206.8, "r²SCAN": 208.5, "PBEsol": 192.6, "LDA": 181.2, "HSE06": 209.7, "methods_agree_on_the_sign": "yes"}}, "lowest_of_these": {"r²SCAN+rVV10": "wurtzite", "r²SCAN": "wurtzite", "PBEsol": "wurtzite", "LDA": "wurtzite", "HSE06": "wurtzite"}, "changes": {"from": "Al0.67Sc0.33N with B on 16.7% of the cation sites, stress-free", "the layered hexagonal (held flat) phase's energy over the wurtzite phase's, in meV per formula unit": {"r²SCAN+rVV10": 18.3, "r²SCAN": 18.1, "PBEsol": 27.3, "LDA": 13.5, "HSE06": 16.0, "methods_agree_on_the_sign": "yes"}, "the wurtzite phase's gap, in eV": {"r²SCAN+rVV10": 0.0, "r²SCAN": 0.0, "PBEsol": 0.0, "LDA": 0.0, "HSE06": 0.0, "methods_agree_on_the_sign": "too close to tell"}, "the wurtzite phase's last filled and first empty levels, in eV": {"HSE06": [0.0, 0.0]}}, "phases": {"wurtzite": {"search": "PET-MAD relaxed 17 starts, of which 17 kept this phase, and r²SCAN+rVV10 refined 1.", "r²SCAN+rVV10": {"a_A": 3.218, "c_A": 4.843, "c_over_a": 1.505, "mean_u": 0.4084, "least_and_most_buckling_of_a_column_A": [-0.1, 0.75], "volume_per_cation_site_A3": 21.72, "by_element": {"Al": {"coordination": 4.0, "bond_A": 1.898, "bader_charge_e": 2.49}, "Sc": {"coordination": 4.1, "bond_A": 2.094, "bader_charge_e": 1.89}, "B": {"coordination": 3.1, "bond_A": 1.538, "bader_charge_e": 2.23}, "N": {"coordination": 2.8, "bond_A": 1.782, "bader_charge_e": -2.25}}, "mean_stress_in_the_plane_GPa": 0.0}, "r²SCAN": {"a_A": 3.221, "c_A": 4.863}, "PBEsol": {"a_A": 3.222, "c_A": 4.819}, "LDA": {"a_A": 3.199, "c_A": 4.764}, "gap_eV": {"r²SCAN+rVV10": 2.53, "r²SCAN": 2.51, "PBEsol": 2.22, "LDA": 2.2, "HSE06": 3.39}}, "layered hexagonal (held flat)": {"r²SCAN+rVV10": {"a_A": 3.218, "c_A": 4.728, "c_over_a": 1.469, "mean_u": 0.5, "least_and_most_buckling_of_a_column_A": [0.0, 0.0], "volume_per_cation_site_A3": 21.2, "by_element": {"Al": {"coordination": 3.5, "bond_A": 1.87, "bader_charge_e": 2.5}, "Sc": {"coordination": 4.2, "bond_A": 2.073, "bader_charge_e": 1.88}, "B": {"coordination": 2.6, "bond_A": 1.446, "bader_charge_e": 2.25}, "N": {"coordination": 2.5, "bond_A": 1.728, "bader_charge_e": -2.25}}, "mean_stress_in_the_plane_GPa": -9.4}, "r²SCAN": {"a_A": 3.221, "c_A": 4.762}, "PBEsol": {"a_A": 3.222, "c_A": 4.676}, "LDA": {"a_A": 3.199, "c_A": 4.614}, "gap_eV": {"r²SCAN+rVV10": 1.74, "r²SCAN": 1.79, "PBEsol": 1.35, "LDA": 1.48, "HSE06": 2.55}, "last_filled_and_first_empty_levels'_shifts_from_the_wurtzite_phase_eV": {"HSE06": [0.65, -0.2]}}}, "r²SCAN+rVV10_structure_of_the_wurtzite_phase": {"cell_A": [[9.654, 0.0, 0.0], [0.0, 11.148, 0.0], [0.0, 0.0, 9.687]], "fractional_positions": {"Al": "0.0003 0.0161 0.0013; 0.1726 0.2464 0.0094; 0.0046 0.1712 0.2598; 0.9939 0.0235 0.5114; 0.9902 0.1914 0.7538; 0.1570 0.9278 0.2574; 0.9855 0.4947 0.5211; 0.9969 0.6646 0.7268; 0.1641 0.9285 0.7541; 0.3392 0.1677 0.2755; 0.5143 0.4113 0.2560; 0.5174 0.2514 0.5038; 0.3435 0.5001 0.0212; 0.5120 0.7368 0.9978; 0.5284 0.9160 0.2668; 0.5280 0.7403 0.5208; 0.5151 0.9012 0.7464; 0.8272 0.2484 0.9984; 0.6764 0.1651 0.2688; 0.8288 0.2659 0.5095; 0.6724 0.1624 0.7351; 0.8441 0.9242 0.2720; 0.6818 0.4975 0.5179; 0.8433 0.9183 0.7364", "Sc": "0.1541 0.4210 0.2231; 0.9999 0.4880 0.9416; 0.1554 0.7554 0.9981; 0.1373 0.7569 0.4860; 0.3454 0.0012 0.9963; 0.5043 0.2542 0.9897; 0.3500 0.9882 0.4873; 0.3217 0.1732 0.7098; 0.4979 0.4270 0.7420; 0.3438 0.6826 0.2463; 0.3256 0.4911 0.4732; 0.3233 0.6626 0.7424; 0.6801 0.9949 0.9997; 0.8362 0.4252 0.2355; 0.8315 0.7463 0.9773; 0.6991 0.6658 0.2576", "B": "0.1029 0.2848 0.5173; 0.1588 0.4206 0.7008; 0.9961 0.6857 0.2110; 0.6879 0.9584 0.5254; 0.7774 0.4027 0.7821; 0.6502 0.4991 0.0009; 0.8154 0.6945 0.5603; 0.6690 0.6496 0.7749", "N": "0.9982 0.0106 0.2004; 0.1745 0.2300 0.2023; 0.0039 0.1918 0.4602; 0.1301 0.4005 0.4449; 0.0041 0.0233 0.7021; 0.1345 0.2848 0.6689; 0.0009 0.1843 0.9453; 0.1829 0.4123 0.9998; 0.9872 0.5537 0.1934; 0.1361 0.7529 0.2264; 0.9561 0.6599 0.5229; 0.1439 0.9351 0.4488; 0.0336 0.4930 0.7157; 0.1525 0.7670 0.7080; 0.9998 0.6637 0.9199; 0.1593 0.9341 0.9506; 0.3470 0.9900 0.2316; 0.5060 0.2456 0.2108; 0.3535 0.1696 0.4699; 0.5221 0.4194 0.4583; 0.3446 0.9808 0.7051; 0.5133 0.2507 0.7026; 0.3237 0.1735 0.9300; 0.5097 0.4379 0.9564; 0.3481 0.4977 0.2296; 0.5299 0.7606 0.1938; 0.3474 0.6832 0.4681; 0.5552 0.9034 0.4657; 0.2968 0.4767 0.6905; 0.5322 0.7189 0.7146; 0.3392 0.6627 0.9749; 0.5152 0.8944 0.9371; 0.6804 0.0030 0.2111; 0.8395 0.2430 0.1918; 0.6796 0.1809 0.4577; 0.8325 0.4222 0.4479; 0.6749 0.9917 0.6802; 0.8213 0.2805 0.7092; 0.6783 0.1628 0.9297; 0.7870 0.4118 0.9355; 0.6562 0.4986 0.1655; 0.8710 0.7642 0.1975; 0.6933 0.6613 0.4743; 0.8267 0.9437 0.4668; 0.6986 0.5030 0.7109; 0.8051 0.7330 0.7114; 0.6594 0.6339 0.9358; 0.8571 0.9230 0.9283"}}, "run_times": ["one phase's search with PET-MAD, and its r²SCAN+rVV10 relaxations in our DFT code, 2 runs (96 atoms): 191 to 359 s each on 8 vCPUs (AMD EPYC).", "one phase's r²SCAN+rVV10 relaxations in our DFT code as a clamped film, with starts and steps from PET-MAD (96 atoms): 177 s on 8 vCPUs (AMD EPYC).", "one route's r²SCAN+rVV10 relaxations and elastic bands in our DFT code, with starts and steps from PET-MAD (96 atoms): 734 s on 8 vCPUs (AMD EPYC).", "r²SCAN+rVV10 single points in our DFT code, with a search for lower electronic states and Bader charges (96 atoms): 1,405 s on 8 vCPUs (Intel Xeon).", "the phases, bands and saddle relaxed again in r²SCAN, in our DFT code, with steps from PET-MAD (96 atoms): 1,228 s on 8 vCPUs (Intel Xeon).", "r²SCAN single points in our DFT code, with a search for lower electronic states (96 atoms): 176 s on 8 vCPUs (AMD EPYC).", "the phases, bands and saddle relaxed again in PBEsol, in our DFT code, with steps from PET-MAD (96 atoms): 810 s on 8 vCPUs (Intel Xeon).", "PBEsol single points in our DFT code, with a search for lower electronic states (96 atoms): 102 s on 8 vCPUs (Intel Xeon).", "the phases, bands and saddle relaxed again in LDA, in our DFT code, with steps from PET-MAD (96 atoms): 661 s on 8 vCPUs (AMD EPYC).", "LDA single points in our DFT code, with a search for lower electronic states (96 atoms): 54 s on 8 vCPUs (Intel Xeon).", "HSE06 single points in our DFT code, with a search for lower electronic states (96 atoms): 27 s on one H100."]}